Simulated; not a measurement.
{"formula": "BiAlO3", "space_group": "R3m", "property": "quasiparticle band gap", "method": {"name": "G₀W₀ from r²SCAN, without phonons or spin–orbit coupling, but for the values that name the coupling", "program": "dft", "known_error": "In our tests on nine simple compounds of Tl, Pb or Bi, G₀W₀ from r²SCAN was 0.3 eV too wide on average with spin–orbit coupling."}, "notes": ["For the gap with spin–orbit coupling, each band edge is moved as the coupling moves it in r²SCAN.", "Excitons absorb light below this gap: by some tens of meV in a covalent semiconductor, by up to several tenths of an eV in an oxide, and by 1 to 4 eV where molecular ions or separate groups, such as NO₂⁻ or VO₄³⁻, hold them.", "The DFT code gives the quasiparticle levels, and our own scripts extrapolate them in plane waves and k-points and interpolate them onto a denser mesh of k-points.", "Coordinates of k are in the reciprocal axes of the conventional cell.", "The remaining notes are on the crystal's structure and ground state.", "A measured crystal that otherwise matches it is reported with a distortion to a lower symmetry, which the calculated one lacks.", "The measured crystal that matches it was made under high pressure, and may be only metastable at normal pressure."], "caution": "The crystal's structure or ground state is in some doubt; see the notes after the results.", "structure": {"cell": {"a": 5.375, "c": 6.728}, "sites": [["Bi", "3a", 0, 0, 0], ["Al", "3a", 0, 0, 0.4416], ["O", "9b", 0.161, 0.839, 0.2483]], "relaxed_in": "r²SCAN", "starting_structure": "a calculated one from the Open Quantum Materials Database"}, "values": {"band_gap_eV": 4.26, "gap_type": "indirect", "valence_top_at": "zone-boundary point k = (0, 0, 1.5)", "conduction_bottom_at": "zone-boundary point k = (0.5, 0, 0.5)", "least_direct_gap_eV": 4.55, "least_direct_gap_at": "zone-boundary point k = (0.5, 0, 0.5)", "numerical_error_eV": 0.07, "quasiparticle_weight_at_valence_top": 0.76, "quasiparticle_weight_at_conduction_bottom": 0.83, "gap_between_the_same_states_in_r²SCAN_eV": 3.21, "gap_between_the_same_states_with_bare_exchange_eV": 11.8, "band_gap_with_spin_orbit_eV": 3.91, "least_direct_gap_with_spin_orbit_eV": 4.18}, "ground_state": {"method": "r²SCAN", "program": "dft", "energy_above_hull_meV_per_atom": 57, "band_gap_eV": 3.21, "band_gap_with_spin_orbit_eV": 2.86, "magnetic_order": "none"}, "notes_on_the_results": {"notes": ["On 128 k-points, with the screening and the empty bands cut off at 100 eV, G₀W₀'s gap is an unconverged 3.77 eV. Extrapolating the mesh, from 64 and 128 points, changes that by +0.01 eV. Extrapolating the basis, by runs with harder PAW files and cutoffs of up to 400 eV on a coarser mesh, and by a remainder that is fitted to higher cutoffs in small cells, changes it by +0.49 eV. The numerical error is about ±0.07 eV, mostly from the basis.", "The remaining notes are on the crystal's structure and ground state.", "The crystal's relaxation began in space group Cm with 5 atoms in the primitive cell, and ended within 0.03 Å of the higher symmetry of space group R3m.", "Another structure of this formula, one built by analogy with a form of BiGaO₃, in space group Pcca, lies 10 meV per atom below the crystal."]}, "run_times": {"this_property": ["G₀W₀@r²SCAN quasiparticle energies with their ground state, 6 runs (5 atoms): from 5 s (2×2×2 k-mesh, 145 bands, 100 eV screening cutoff) to 31 s (2×2×2 k-mesh, 1,045 bands, 400 eV screening cutoff) on 4 vCPUs (AMD EPYC), summing to 99 s.", "r²SCAN single point with band energies, 2 runs (5 atoms, 144 k-points): 5 s (bands at 1 k-point) and 7 s (bands at 34 k-points) on 4 vCPUs (AMD EPYC).", "r²SCAN+SOC single point with band energies (5 atoms, 144 k-points, with a search for the band edges over many further k-points): 5 s on 16 vCPUs (AMD EPYC).", "Together these used 8.7 vCPU-minutes."]}}